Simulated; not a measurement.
{"formula": "Cu4TeSeS2", "space_group": "I-4", "property": "electric field gradients and quadrupole couplings", "method": {"name": "r²SCAN", "program": "dft", "known_error": "In our tests on 74 crystals, 83 quadrupole couplings of various elements lay typically 10% from the measured ones, and within 25% four times in five, though small ones can be far off."}, "notes": ["The gradients are for atoms at rest. Vzz is the tensor's principal value of largest size. A coupling is the size of eQVzz/h, for the isotope's tabulated quadrupole moment Q (Stone, IAEA, INDC(NDS)-0833, 2021). A site's number counts its element's sites in the structure's order.", "Spin–orbit coupling is left out, which can move the gradients at and beside Te. In our tests it moved some heavy elements' by next to nothing, and Bi's in Bi₂Se₃ by over half."], "caution": "Some of these results are doubtful; see the notes after them.", "structure": {"cell": {"a": 5.393, "c": 10.806}, "sites": [["Cu", "8g", 0.214, 0.2355, 0.6315], ["Te", "2a", 0, 0, 0], ["Se", "2c", 0, 0.5, 0.25], ["S", "2b", 0, 0, 0.5], ["S", "2d", 0, 0.5, 0.75]], "relaxed_in": "r²SCAN", "starting_structure": "a calculated one from the Alexandria database"}, "values": {"sites": {"Cu": {"Vzz_1e21_V_per_m2": 4.37, "asymmetry": 0.39, "Vzz_axis": "at 75° to its shortest bond (to S)", "isotope": "63Cu", "quadrupole_coupling_size_MHz": 23.3, "highest_NQR_line_MHz": 11.9}, "Te": {"Vzz_1e21_V_per_m2": 1.75, "asymmetry": 0.0}, "Se": {"Vzz_1e21_V_per_m2": 5.02, "asymmetry": 0.0}, "S1": {"Vzz_1e21_V_per_m2": -1.62, "asymmetry": 0.0, "isotope": "33S", "quadrupole_coupling_size_MHz": 2.72, "highest_NQR_line_MHz": 1.36}, "S2": {"Vzz_1e21_V_per_m2": 1.33, "asymmetry": 0.0, "isotope": "33S", "quadrupole_coupling_size_MHz": 2.23, "highest_NQR_line_MHz": 1.12}}}, "ground_state": {"method": "r²SCAN", "program": "dft", "energy_above_hull_meV_per_atom": 19, "magnetic_order": "none"}, "notes_on_the_results": {"notes": ["By Löwdin's projections, Cu's d orbitals hold 9.63 electrons, and dxy + dx²−y² − (dxz + dyz)/2 − dz² is 0.00, with z along the axis of Vzz. These counts move charge from anions to cations, so they compare only between sites with like neighbours, and to about 0.03 electron. A positive imbalance makes Vzz more positive, but uneven p orbitals, which aren't counted, often outweigh it.", "At Te, Se, S1 and S2, a coarser mesh of k-points may change the gradient by up to a quarter, or by 0.04 × 10²¹ V/m² where it is small."]}, "run_times": {"this_property": ["r²SCAN single point with electric field gradients, 2 runs (8 atoms): 20 s (1,152 k-points) and 37 s (15×15×15 k-mesh) on 16 vCPUs (AMD EPYC).", "r²SCAN single point (8 atoms, 600 k-points): 39 s on 4 vCPUs (AMD EPYC).", "Together these used 18 vCPU-minutes."]}}